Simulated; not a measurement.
{"formula": "CsRb2NpBr6", "space_group": "P2_1/c", "property": "Mössbauer parameters", "of": {"nucleus": "237Np"}, "method": {"name": "r²SCAN", "program": "dft", "known_error": "In our tests its isomer shifts missed 6 measured ones by 6 mm/s on average, of a range of 92."}, "notes": ["The parameters are for atoms at rest. They are calculated with harder PAW data than usual. Velocities are for the γ ray of 59.54 keV. They are calculated without the U, on the structure and in the magnetic order that r²SCAN+U gave. The coupling is eQVzz, for the ground level's tabulated quadrupole moment Q of +3886 mb (Stone, IAEA, INDC(NDS)-0833, 2021).", "The isomer shift is against NpAl₂, from the density at the nucleus by a straight line that is fitted to the measured shifts of 6 sites. So few sites, of which only one is in a metal, make the known error itself unsure. The one of Np(VI) was missed by 16 mm/s when it was left out of the fit. We haven't compared this nucleus's calculated couplings with measured ones.", "Spin–orbit coupling is left out, which can move the gradients at and beside Np. In our tests it moved some heavy elements' by next to nothing, and Bi's in Bi₂Se₃ by over half.", "The gradients are those of the magnetic state, whose order, uneven filling of the orbitals or slight distortion can give a site a gradient or an asymmetry that the structure's symmetry forbids.", "The remaining notes are on the crystal's structure and ground state.", "The ground state's moments on neptunium are the spins alone, without the orbital moments that spin–orbit coupling brings. The real moments on neptunium, and their order, may be quite different, or they may vanish.", "r²SCAN+U can choose the wrong magnetic order, or give one to a crystal that really has none."], "caution": "The crystal's structure or ground state is in some doubt; see the notes after the results.", "structure": {"cell": {"a": 8.17, "b": 9.014, "c": 14.645, "beta": 127.72}, "sites": [["Cs", "2a", 0, 0, 0], ["Rb", "4e", 0.2682, 0.0782, 0.736], ["Np", "2d", 0.5, 0, 0.5], ["Br", "4e", 0.1247, 0.0837, 0.2751], ["Br", "4e", 0.2649, 0.6678, 0.0531], ["Br", "4e", 0.4432, 0.2336, 0.0928]], "relaxed_in": "r²SCAN+U (U = 1 eV on Np)", "starting_structure": "a calculated one from the Alexandria database"}, "values": {"sites": {"Np": {"isomer_shift_mm_per_s": 29, "quadrupole_coupling_mm_per_s": null}}}, "ground_state": {"method": "r²SCAN+U", "program": "dft", "energy_above_hull_meV_per_atom": 28, "magnetic_order": "ferromagnetic", "kind_of_order_is_decided_in_this_method": false}, "notes_on_the_results": {"notes": ["At Np the calculation gives a quadrupole coupling eQVzz of −14.65 mm/s, from Vzz = −7.49 at 54° to its shortest bond (to Br) and η = 0.82, with Vzz in 10²¹ V/m².", "No quadrupole coupling is given as a value, since the f shell may be partly filled, and this calculation can't be relied on for which of its orbitals are filled.", "No hyperfine field is given, since at Np it usually comes mostly from the 5f electrons' orbital moment, which needs spin–orbit coupling.", "The remaining notes are on the crystal's structure and ground state.", "The magnetic order is undecided, since the lowest states are too close to rank with confidence. The spins lie 8.2 Å or more apart and hardly couple, so they would be paramagnetic at all but the lowest temperatures.", "The electrons with a U may settle in several states, and this is the lowest that a search found in this cell."]}, "run_times": {"this_property": ["r²SCAN single point (20 atoms, 12 k-points, spin-polarised): 2.1 min on 4 vCPUs (Intel Xeon).", "r²SCAN single point (20 atoms, 54 k-points, spin-polarised): 84 s on 16 vCPUs (Intel Xeon).", "r²SCAN single point with electric field gradients (20 atoms, 54 k-points, spin-polarised, 800 eV cutoff): 11 min on 16 vCPUs (Intel Xeon).", "Together these used 3.4 vCPU-hours."]}}